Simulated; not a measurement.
{"property": "adsorption energy", "adsorbate": "aniline", "adsorbate_name": "aniline", "adsorbate_formula": "C6H7N", "surface": "bare RuAl(110)", "series": ["Adsorption of ammonia and the primary amines, RNH2, on bare RuAl(110), changing the group R", "Adsorption of aniline on bare silicides and aluminides, changing the compound"], "definition": "The energy of the slab with one adsorbate, less those of the relaxed clean slab and the free adsorbate, so that a negative one means binding. It has no zero-point, thermal or spin–orbit term.", "method": "Plane-wave PAW DFT, with a dipole correction and Gaussian smearing of 0.2 eV, extrapolated to none. r²SCAN+rVV10 relaxed the slabs at a cutoff of 570 eV with a shifted 2×2 mesh, and their energies are single points with a Γ-centred 3×3 mesh. rev-vdW-DF2 and vdW-DF2 each relaxed the lowest structure and its references again, with no search of its own (so a looser form may be lower in it) and with the slab scaled to its own lattice, at 510 eV (570 for vdW-DF2). The free adsorbate is in a box, at Γ with 0.01 eV of smearing, relaxed from a conformer that the learned potential OrbMol chose. The DFT code's cutoffs are the middle of a smooth edge, and its single points have its search for lower electronic states. The slab's runs have no spin, though r²SCAN+rVV10 would lower the clean one's free energy at this smearing by 0.04 eV by making it magnetic, which is probably an artefact.", "slab": "The slab was cut from the bulk crystal, with 4 atomic layers. The lowest 2 are held at the bulk's places. Its cell has 32 Ru and 32 Al, and one adsorbate on one side, which is 1.00 per nm².", "search": "The learned potential PET-MAD with D3 and another learned potential proposed poses from 240 starts and 64 further moves. DFT took a few steps in 10 trials, and went on to relax 2. The search was for the whole molecule, and didn't look for its reactions, whose products may lie much lower. Starts were put in contact, so a barrier may lie between the gas and a structure here.", "known_errors": "Against 16 measured energies of NH₃ and small organic molecules on Cu, Ag, Au and Pt, r²SCAN+rVV10 failed our check. It missed them by 0.22 eV on average (31% of their mean), always binding too strongly, and changes between like cases by 0.22 eV (42%). The other methods' errors in the energies were 11% in rev-vdW-DF2, 34% in vdW-DF2 and 55% in RPBE (4 cases). Against the RPA on its own structures, on Cu, Ru, Mo and TiN, r²SCAN+rVV10 bound molecules more strongly by 0.42 eV on average (44%, in 38 cases), and atoms and radicals by 0.45 eV (12%, in 17). rev-vdW-DF2 did so by 21% and 13%. In 70 random cases, two searches that were at least as thorough as this one differed by over 0.05 eV in five (by up to 1.2 eV, or about 50%), and in a sixth only one of them found a minimum with the molecule whole. So a lower structure is missed in a few per cent or more. In 25 cases, 1.3 to 2 times the area moved the energy by 0.02 eV on average (1%), and 0.19 at most. On ten metallic faces two more held layers moved CO's and O's energies by 0.06 eV on average (2%), and by 0.13 at most.", "adsorption_energy_eV": {"r²SCAN+rVV10": -2.38, "rev-vdW-DF2": -2.15, "vdW-DF2": -0.95}, "agreement": "The 3 functionals agree on the sign. They span 1.43 eV, or 60% of r²SCAN+rVV10's value.", "log10_of_the_desorption_rate_per_s": {"about": "Only an estimate, which takes the binding energy for the barrier. Its prefactor of 1e16 per second is assumed, and could be off by two or three powers of ten. Each 0.1 eV of error in the energy is about another, and r²SCAN+rVV10 mostly binds too strongly, so the true rate is probably higher, and may lie outside the range. A reaction may come first.", "150 °C": {"r²SCAN+rVV10": -12, "range_over_the_functionals": [-12, 5]}, "300 °C": {"r²SCAN+rVV10": -5, "range_over_the_functionals": [-5, 8]}}, "in_r²SCAN+rVV10": {"geometry": {"about": "A bond here is a distance within 0.4 Å of the sum of two covalent radii, or 0.3 Å with H.", "binding": "4 of its C are each bonded to 1 Ru of the surface; its N is bonded to 1 Ru of the surface.", "bonds_to_the_surface": {"adsorbate C (which had bonds to 2 C and 1 H) to surface Ru": {"ang": [2.19, 2.19, 2.29, 2.31], "bond_index_ICOBI": [0.45, 0.43, 0.33, 0.3]}, "adsorbate N (which had bonds to 1 C and 2 H) to surface Ru": {"ang": [2.25], "bond_index_ICOBI": [0.28]}}, "height_of_its_lowest_C_over_the_outermost_Al_and_Ru_ang": 2.14, "its_most_changed_bonds_free_and_adsorbed_ang": {"C–C": [[1.386, 1.461], [1.39, 1.462], [1.386, 1.436], [1.399, 1.447]], "C–N": [[1.39, 1.425]], "C–H": [[1.085, 1.101], [1.082, 1.084], [1.084, 1.085], [1.085, 1.085]]}, "largest_move_in_the_slab_but_for_H_ang": {"Ru": 0.2}, "shortest_distance_to_its_periodic_images_ang": 4.62}, "parts_of_the_energy_eV": {"straining_the_slab": 0.36, "straining_the_adsorbate": 1.11, "between_its_periodic_images_without_the_slab": 0.01, "joining_the_two_in_those_shapes": -3.86}, "rVV10's_term_within_the_whole_eV": -0.7, "bader_charges_e": {"net_on_the_adsorbate's_atoms": -0.61, "at_its_closest_bonds_before_and_after": {"adsorbate N (which had bonds to 1 C and 2 H)": [-1.15, -1.12], "adsorbate C (which had bonds to 2 C and 1 H)": [-0.01, -0.1], "surface Ru": [-1.84, -1.44]}}, "dipole_of_the_free_adsorbate_debye": 1.7, "work_function_clean_and_covered_eV": [4.82, 3.58], "d_band_centre_of_the_clean_site_from_the_fermi_level_eV": {"Ru": -0.92}, "other_relaxed_structures": [{"binding": "2 of its C are each bonded to 1 Ru of the surface; its N is bonded to 1 Ru of the surface; 2 of its C are each bonded to 1 Al and 1 Ru of the surface.", "closest_bonds": ["adsorbate C (which had bonds to 2 C and 1 H) to surface Ru, 2.16 Å", "adsorbate C (which had bonds to 2 C and 1 H) to surface Ru, 2.17 Å"], "energy_from_the_same_zero_eV": -2.26}], "structure": {"about": "In Å, from the slab's nearest atom, with z along the outward normal.", "cell_ang": [[11.907, 0.0, 0.0], [-5.954, 8.42, 0.0], [0.0, 0.0, 27.0]], "adsorbate": ["N -0.13 -3.60 2.02", "C -0.84 -2.36 2.04", "C -0.08 -1.13 2.01", "C -0.80 0.11 2.04", "C -2.26 0.11 2.03", "C -2.97 -1.12 1.95", "C -2.22 -2.37 1.95", "H -0.65 -4.35 2.46", "H 0.79 -3.53 2.42", "H 0.92 -1.16 2.44", "H -0.32 0.96 2.52", "H -2.75 0.95 2.50", "H -3.97 -1.17 2.36", "H -2.76 -3.32 2.06"], "nearest_atoms_of_the_slab": ["Ru 0.00 0.00 0.00", "Ru -2.98 0.02 -0.03", "Ru 0.05 -4.23 -0.13", "Al -1.50 -2.11 -0.33", "Ru -2.96 -4.22 -0.17", "Al -4.46 -2.08 -0.25", "Al 1.52 -2.07 -0.26", "Al -1.47 2.14 -0.25", "Al -4.44 2.12 -0.23", "Al -1.47 -6.32 -0.22", "Ru -5.94 0.01 -0.23", "Al 1.49 2.12 -0.21", "Ru 3.01 -4.17 -0.22", "Ru 2.99 0.02 -0.21"]}}, "as_the_other_functionals_relaxed_it": {"rev-vdW-DF2": {"lattice_longer_by_percent": 0.5, "bond_from_its_C_to_Ru_ang": 2.2}, "vdW-DF2": {"lattice_longer_by_percent": 2.7, "binding": "Its N is bonded to 1 Ru of the surface.", "bond_from_its_N_to_Ru_ang": 2.42}}, "orbital_levels_from_the_vacuum_eV": {"about": "An empty level within 1.2 eV of the vacuum is left out.", "r²SCAN+rVV10": {"free_adsorbate": {"highest_filled": -5.13}}}, "runs_below": "They are those on the slab with its adsorbate, and any that ran out of memory. The references' had like inputs, and are left out with their warnings. The first steps were stopped after six on purpose, which the DFT code can call a failure.", "run_times": ["relaxations with a learned potential, and not DFT (78 atoms): 42 s on one shared H100.", "search for poses with the learned potential PET-MAD-S 1.6.0 and D3 (78 atoms): 706 s on 16 vCPUs (AMD EPYC).", "r²SCAN+rVV10 first steps from several poses in the DFT code, 3 runs (78 atoms): 320 to 723 s each on 8 vCPUs (Intel Xeon).", "r²SCAN+rVV10 relaxation, 2 runs (78 atoms): 155 to 408 s each on 8 vCPUs (AMD EPYC, Intel Xeon).", "r²SCAN+rVV10 single point, 2 runs (78 atoms): 379 to 647 s each on 8 vCPUs (AMD EPYC, Intel Xeon).", "rev-vdW-DF2 relaxation (78 atoms): 204 s on 8 vCPUs (AMD EPYC).", "rev-vdW-DF2 single point (78 atoms): 126 s on 8 vCPUs (AMD EPYC).", "vdW-DF2 relaxation (78 atoms): 965 s on 8 vCPUs (Intel Xeon).", "vdW-DF2 single point (78 atoms): 143 s on 8 vCPUs (Intel Xeon)."]}